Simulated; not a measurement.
{"formula": "AgCrTeO6", "space_group": "Cc", "property": "relaxed structure and formation energy", "method": {"name": "r²SCAN", "program": "dft", "known_error": "On oxides and halides in our tests, it missed measured formation enthalpies by 0.07 eV per atom and volumes by 1% on average. Its competing phases and elements may have used any of our builds. Put on one zero, their energies agreed within 0.13 meV per atom in nine of ten, but about one magnetic run in fifty ended in another state."}, "notes": ["A learned potential took the relaxation's first steps, and DFT finished it. No distortion of lower symmetry was looked for, except any that an order of spins or orbitals brings, so the crystal may be unstable against one.", "The values with spin–orbit coupling rest on a further run, with no atom moved and the spins started along c. All the others leave it out.", "The hull is built from a list of measured and predicted phases of these elements, in the same method. Most of those were relaxed by a learned potential and then loosely by DFT, which in a few left the potential's cell as it was.", "In our tests the cohesive energies of 22 transition metals missed by 0.4 eV per atom on average, and a compound carries its elements' errors in proportion.", "A label such as O1 counts that element's sites, in the structure's order.", "r²SCAN can choose the wrong magnetic order, or give one to a crystal that really has none."], "caution": "Some of these results are doubtful; see the notes after them.", "structure": {"cell": {"a": 5.096, "b": 8.84, "c": 9.589, "beta": 93.42}, "sites": [["Ag", "4a", 0, 0.0018, 0], ["Cr", "4a", 0.0032, 0.3528, 0.2467], ["Te", "4a", 0.002, 0.3062, 0.7463], ["O", "4a", 0.1439, 0.4751, 0.8529], ["O", "4a", 0.1941, 0.1589, 0.8593], ["O", "4a", 0.1941, 0.2186, 0.354], ["O", "4a", 0.3037, 0.3389, 0.1313], ["O", "4a", 0.3068, 0.2781, 0.6369], ["O", "4a", 0.362, 0.0254, 0.1374]], "relaxed_in": "r²SCAN", "before_relaxation": {"source": "a calculated one from the Open Quantum Materials Database", "space_group": "P-31c", "cell": {"a": 5.133, "c": 9.356}, "sites": [["Ag", "2b", 0, 0, 0], ["Cr", "2c", "1/3", "2/3", 0.25], ["Te", "2d", "2/3", "1/3", 0.25], ["O", "12i", 0.0004, 0.3701, 0.1351]]}}, "values": {"formation_energy_eV_per_atom": -1.185, "energy_above_hull_meV_per_atom": 59, "cohesive_energy_eV_per_atom": 4.04, "band_gap_eV": 0.31, "gap_is_direct": false, "least_direct_gap_eV": 0.36, "density_g_per_cm3": 5.91, "volume_Å3_per_atom": 11.98, "magnetic_order": "antiferromagnetic", "kind_of_order_is_decided_in_this_method": true, "net_moment_μB_per_formula_unit": 0.0, "formation_energy_with_spin_orbit_eV_per_atom": -1.178, "band_gap_with_spin_orbit_eV": 0.31, "dimensions_of_bonding": 3, "is_polar": true, "nearest_neighbours_Å": {"Cr–O": 1.81, "Te–O": 1.92, "Ag–O": 2.19}, "neighbours": {"Ag": "6 O (4 at 2.19 to 2.24 and 2 at 2.58 to 2.63 Å) [AgO₆ octahedron, uneven bonds, angles 84 to 96°]", "Cr": "6 O at 1.81 to 1.96 Å [CrO₆ octahedron, angles 77 to 100°]", "Te": "6 O (1 at 1.92, 2 at 1.93 and 3 at 1.94 Å) [TeO₆ octahedron, angles 79 to 96°]", "O1, O2, O4 and O6": "1 Te at 1.92 to 1.94 Å, 1 Cr at 1.94 to 1.96 Å (Te–O–Cr 97 to 102°) and 1 Ag at 2.19 to 2.24 Å", "O3 and O5": "1 Cr at 1.81 to 1.82 Å, 1 Te at 1.94 Å (Cr–O–Te 101°) and 1 Ag at 2.58 to 2.63 Å"}, "shortest_distances_of_other_pairs_Å": {"Ag–Cr": 3.63}, "lowest_mixture_of_other_formulas": [{"formula": "TeO3", "space_group": "R-3c", "share_of_atoms": 0.37, "formation_energy_eV_per_atom": -0.932, "structure_is_from": "the Materials Project"}, {"formula": "Ag2CrO4", "space_group": "Pnma", "share_of_atoms": 0.259, "formation_energy_eV_per_atom": -1.17, "structure_is_from": "the Materials Project"}, {"formula": "Ag2Cr2O7", "space_group": "P-1", "share_of_atoms": 0.204, "formation_energy_eV_per_atom": -1.38, "structure_is_from": "the Materials Project"}, {"formula": "Cr2TeO6", "space_group": "P4_2/mnm", "share_of_atoms": 0.167, "formation_energy_eV_per_atom": -1.886}], "energy_above_that_mixture_meV_per_atom": 59}, "notes_on_the_results": {"notes": ["The crystal's relaxation began in space group P-31c with 18 atoms in the primitive cell, and didn't keep that symmetry.", "Through its 6 O, Ag shares corners with 6 Cr and 6 Te. Through its 6 O, Cr shares edges with 3 Te, and corners with 6 Ag. Through its 6 O, Te shares edges with 3 Cr, and corners with 6 Ag.", "The formation energy is relative to fcc Ag, antiferromagnetic bcc Cr, trigonal Te and O₂ molecules.", "Another structure of this formula, one from OQMD in space group C2/c, is level with the crystal, and has nearly the same volume.", "The starting structure's symmetry leaves electrons in a partly filled degenerate level, so strains that split it were tried too, and led to this state.", "The band gap is indirect, from the zone-boundary point k = (0.5, 0.5, −0.5) to a point near k = (0.31, 0.71, −0.28). The least direct gap lies at a point near k = (0.33, 0.73, −0.29). Here k is in the reciprocal axes of the conventional cell.", "Spin–orbit coupling changes the gap by at most a third, and on average narrows the direct gaps by under a third of the least one, so the bands are taken not to be inverted by it.", "Without a U, the gap in r²SCAN of a compound with moments on an open d shell can be several times too narrow."]}, "run_times": {"relaxation_and_ground_state": ["The learned potential PET-OMat, first guess at the structure, which DFT may not use (18 atoms): 11 s on 4 vCPUs (AMD EPYC).", "r²SCAN single point (18 atoms, 48 k-points, spin-polarised): 38 s on 4 vCPUs (AMD EPYC).", "r²SCAN single point, 3 runs (18 atoms, spin-polarised, light settings): from 15 s (192 k-points) to 18 s (150 k-points) on 16 vCPUs (AMD EPYC), summing to 50 s.", "r²SCAN relaxation, 5 runs (spin-polarised): from 49 s (18 atoms, 256 k-points, 7 steps) to 3.7 min (36 atoms, 90 k-points, 14 steps) on 16 vCPUs (AMD EPYC), summing to 8.5 min.", "r²SCAN single point, 2 runs (18 atoms, light settings): 12 s (196 k-points) and 16 s (108 k-points, spin-polarised) on 4 vCPUs (AMD EPYC).", "r²SCAN single point, 29 runs (spin-polarised): from 8 s (18 atoms, 192 k-points, light settings) to 72 s (36 atoms, 300 k-points) on 16 vCPUs (AMD EPYC), summing to 12 min.", "r²SCAN single point with band energies, 4 runs (18 atoms, spin-polarised): from 24 s (60 k-points, bands at 22 k-points) to 97 s (180 k-points, bands at 306 k-points) on 16 vCPUs (AMD EPYC), summing to 3.9 min.", "r²SCAN+SOC single point with band energies, 2 runs (18 atoms, 60 k-points): 4.5 min (bands at 22 k-points) and 29 min (with a search for the band edges over many further k-points) on 16 vCPUs (AMD EPYC).", "Together these used 16 vCPU-hours."]}}